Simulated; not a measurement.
{"formula": "Ru2MnGa", "space_group": "Fm-3m", "property": "phonon-limited electrical resistivity", "method": {"name": "Harmonic phonons and their coupling to each spin's electrons by linear response in PBEsol, without spin–orbit coupling, and then the Boltzmann equation with the spins held in the ground state's order, whose result our own script scales to the converged plasma energies", "program": "dft", "known_error": "It leaves out magnons and disorder of the spins, and in our tests it gave 0.24 to 0.79 times the measured resistivities of seven magnets that are ordered at 300 K, and Fe's current a polarisation of 21%, against 77% measured in a film (arXiv:2412.20531)."}, "notes": ["The mesh of phonons stands for a supercell 12 Å wide.", "The resistivity that is given without an axis is the inverse of the conductivity's mean over directions, any mean free path is a mean too, and each plasma energy a root mean square.", "Magnons and disorder of the spins are left out. They add to the resistivity and mix the two spins' currents, the more so the nearer the ordering temperature is, which isn't calculated here.", "A magnet's phonons are interpolated plainly, with no correction from the mesh for the Fermi surface, which can put λ a fifth or more off.", "These numbers are for spins that are held in order, which can itself make directions differ. If the real crystal orders only below 300 K, or not at all, then at 300 K its current isn't polarised, and any disordered moments may scatter more than the phonons do.", "It's in PBEsol since we don't run r²SCAN's linear response on magnets.", "The remaining notes are on the crystal's structure and ground state.", "r²SCAN can give a metal moments that are too large, or that the real one lacks, and can choose the wrong order."], "caution": "Some of these results are doubtful; see the notes after them.", "values": {"resistivity_300K_microohm_cm": 32, "principal_resistivity_300K_microohm_cm": [30, 30, 35], "current_weighted_mean_free_path_300K_nm": 10, "size_of_the_currents_spin_polarisation_percent": 0, "carriers_by_spin": {"each": {"plasma_energy_eV": 1.8, "states_at_fermi_level_per_eV_per_atom": 0.18, "electron_phonon_coupling_lambda": 0.19, "transport_electron_phonon_coupling": 0.19}}}, "structure": {"cell": {"a": 5.958}, "sites": [["Ru", "8c", 0.25, 0.25, 0.25], ["Mn", "4a", 0, 0, 0], ["Ga", "4b", 0.5, 0.5, 0.5]], "relaxed_in": "r²SCAN", "starting_structure": "a calculated one from the Materials Cloud three-dimensional crystals database, as copied in the data set Massive Atomic Diversity"}, "ground_state": {"method": "r²SCAN", "program": "dft", "energy_above_hull_meV_per_atom": 0, "magnetic_order": "antiferromagnetic"}, "notes_on_the_results": {"notes": ["The values aren't for the structure given, but for the one to which it relaxes again in PBEsol, where its volume is 2.3% smaller. The moments within its atoms' spheres are 20% below the ground state's.", "The two spins conduct alike along every direction, so the current isn't polarised.", "Any mean free path isn't scaled to the converged plasma energies, and its convergence wasn't checked. With an eighth of the points on the mesh for the Fermi surface, the resistivity differs by up to 4%. For any spin that carries much of the current, the full mesh's density of states is within 3% of the converged one. The phonons' own mesh wasn't refined. At q = (0.25, 0.25, 0.75) and q = (0.25, 0.25, −0.25) in the reciprocal axes of the cell that is given, where a distortion would double the magnetic cell, the phonons are merely interpolated, so an instability there could be missed."]}, "run_times": {"this_property": ["PBEsol single point, 2 runs (8 atoms, spin-polarised): 7 s (108 k-points) and 16 s (864 k-points) on 4 vCPUs (AMD EPYC).", "PBEsol relaxation (8 atoms, 392 k-points, spin-polarised, 6 steps): 8 s on 16 vCPUs (AMD EPYC).", "PBEsol DFPT electron–phonon coupling with its ground state and Boltzmann resistivity (8 atoms, 432 k-points, 16-point q-mesh, 8,192-point fine k- and q-mesh, spin-polarised): 20 min on 60 vCPUs (AMD EPYC).", "Together these used 20 vCPU-hours."]}}